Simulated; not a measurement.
{"material": "amorphous SiO₂/largely crystalline HfO₂ with an oxide layer of 75% Ho and 25% Ge", "family": "dipole layers between amorphous silica and largely crystalline hafnia", "design": {"dopant": "Ho", "codopant": "Ge", "share": 25}, "added_cations_1e14_per_cm2": {"Ge": 1.81, "Ho": 5.44}, "method": "Learned potentials made this structure. NEP89 quenched the two films, and PET-MAD relaxed them, and then, with every mass set to 25 u, melted the middle of the stack at 5000 K, held it at 3200 K for 4.5 ps, cooled it to 1400 K in 9 ps and then to 100 K, and relaxed it. r²SCAN in our DFT code at 500 eV (PAW, Γ point, dipole correction) then relaxed it for up to 12 steps, towards 0.12 eV/Å. Atoms tagged 0 stayed where the potentials put them, and those tagged 2 moved as one body. The undoped stacks' and crystalline oxides' values were calculated beforehand in our DFT code, with the same PAW files. A threshold shift is the vacuum step of a blank, which is the same stack with a layer of HfO₂, less this stack's. The learned potential is poor for open 4f shells, so it melted Y in place of Ho, and only the DFT relaxation tells the two apart. There Ho is trivalent, with its 4f electrons held in the core, so their levels are left out of the gap.", "check_against_measurements": "This method missed its check: for six elements, differences between mean shifts were 0.32 V off, where 0.25 was allowed and predicting no change gives 0.44. That supports a large change's direction, and not its size. The other quantities are unchecked. No measured shift was compared for Ge. No measured shift was compared for Ho.", "limits": "There is no silicon channel, gate metal or fixed charge, and the layer was put at the interface by hand. The potentials have no explicit long-range electrostatics. PET-MAD's energies favour large dipoles more than r²SCAN's do, so it probably exaggerates differences between layers. The slab's free faces can set its gap. The melt's height is fixed by an assumed volume for each oxide, which the added thickness mostly repeats.", "note": "This is one small glass. Its step scatters from glass to glass by 0.6 to 1.2 V, depending on the layer, so only the mean of many is a prediction. A state's shares are as our DFT code divides it among the atoms, and another division would give other shares.", "caution": "Some of these results are doubtful; see the notes after them.", "zero_of_the_shifts": "The blank only adds HfO₂ to HfO₂, which should shift nothing, yet its vacuum step lies 0.26 ± 0.05 V from that of the stack with no layer, for an unknown cause. So the zero of these shifts is unsure by about that much, and those from the blank were mostly more negative than the measured ones.", "threshold_shift_of_all_cells_V": {"mean": -0.332, "standard_error": 0.077, "cells": 127, "mean_from_the_stack_with_no_layer": -0.067}, "r2SCAN": {"vacuum_step_hafnia_less_silica_eV": -1.173, "slab_gap_eV": 4.229, "highest_filled_state_shares": {"Si": 0.03, "O": 0.95, "Hf": 0.0, "Ge": 0.0, "Ho": 0.01}, "lowest_empty_state_shares": {"Si": 0.03, "O": 0.54, "Hf": 0.33, "Ge": 0.06, "Ho": 0.04}, "threshold_shift_V": 0.552, "largest_force_left_eV_per_angstrom": 0.107, "dopants": {"Ge": {"effective_coordination_number": 3.99, "oxygen_bond_angstrom": 1.748, "share_of_its_oxygens_on_Si": 0.5, "share_of_its_oxygens_on_Hf": 0.38}, "Ho": {"effective_coordination_number": 5.26, "oxygen_bond_angstrom": 2.262, "share_of_its_oxygens_on_Si": 0.68, "share_of_its_oxygens_on_Hf": 0.29}}, "Si_O_Si_bridges": 39, "oxygens_on_one_Si": 18, "O_O_bonds": 0}, "structure_from_the_learned_potentials": {"cell_angstrom": [10.5, 10.5, 30.0], "elements": "Si O O Si Si O O O O Si O O O Si O Si O Si O O O O Si O Si Si Si Si O O Si O O O Si Si Si Si O O O O Si O O O Si O O O O O O O O Si O O O O O O O O O Si O Si O Si O Si O O O Hf O O Hf O Hf Hf Hf O O Hf Hf O Hf O O O Hf O Hf O O O O O Hf Hf O O Hf O Hf O O O O O O Hf Hf O O Hf O O O O O Hf O Hf O O O Hf O Hf O O O Hf Hf O O Hf O O O O Ge O Ho O Ho Ho O Ho Ge O O Ho O O O O O O O Ho O", "tags": "011110101110101011011100011100110011010010000101001111111101111000100001212211212121211222211211112122212211112111122122121122222212211212112121111111111111111111111", "positions_angstrom": [[6.169, 8.598, 8.856], [2.752, 1.614, 12.161], [8.821, 0.95, 10.29], [8.729, 7.701, 12.826], [2.918, 6.391, 12.579], [3.147, 6.063, 7.097], [0.116, 5.77, 10.943], [7.966, 6.501, 6.353], [5.574, 7.848, 10.191], [8.311, 10.198, 14.645], [9.166, 1.897, 16.976], [3.481, 0.656, 8.516], [6.779, 3.974, 13.569], [1.668, 5.991, 7.787], [7.821, 1.146, 14.16], [1.436, 3.488, 6.488], [2.67, 6.466, 14.159], [3.592, 9.993, 15.554], [7.749, 8.847, 9.047], [3.571, 3.708, 15.417], [4.646, 3.317, 11.478], [10.163, 7.544, 13.428], [9.06, 3.06, 6.833], [9.16, 4.525, 7.478], [2.323, 1.757, 8.704], [10.258, 4.244, 11.259], [7.414, 5.034, 12.589], [0.994, 7.093, 10.532], [2.502, 4.258, 5.475], [5.231, 5.897, 5.697], [8.954, 7.974, 9.727], [2.01, 7.466, 11.738], [0.892, 1.212, 9.226], [1.892, 6.64, 9.267], [5.31, 6.369, 10.815], [1.276, 2.014, 12.786], [6.396, 6.218, 6.841], [4.399, 1.757, 11.905], [6.425, 4.864, 7.778], [9.197, 1.808, 7.867], [5.674, 6.612, 15.266], [5.918, 7.503, 7.696], [6.14, 3.351, 7.201], [2.119, 2.193, 7.152], [5.834, 2.175, 8.27], [2.839, 3.076, 9.629], [3.899, 4.96, 6.124], [4.982, 0.958, 10.575], [10.445, 3.09, 5.893], [4.702, 3.563, 6.452], [4.551, 6.784, 12.267], [0.763, 3.511, 12.282], [9.974, 3.26, 10.014], [1.376, 2.107, 14.418], [6.605, 5.508, 11.251], [3.573, 4.153, 10.626], [4.391, 5.388, 9.906], [0.024, 1.091, 12.458], [7.493, 2.953, 6.318], [7.699, 6.493, 13.325], [8.411, 7.688, 11.236], [0.025, 8.336, 10.094], [2.033, 9.768, 15.924], [9.209, 6.753, 8.685], [0.376, 6.528, 6.866], [5.028, 0.92, 8.935], [9.841, 10.052, 15.027], [9.854, 1.72, 9.349], [5.696, 10.062, 8.435], [9.309, 6.097, 7.236], [1.32, 4.409, 7.847], [6.696, 5.846, 16.356], [7.376, 10.044, 22.708], [5.871, 4.475, 16.484], [2.122, 2.309, 24.473], [5.627, 3.68, 22.998], [7.687, 1.572, 19.503], [6.116, 1.551, 17.162], [3.878, 6.264, 24.101], [2.124, 9.08, 20.932], [2.126, 3.679, 23.0], [5.585, 7.708, 19.179], [9.126, 8.93, 23.001], [6.769, 9.559, 18.582], [5.629, 5.118, 24.524], [7.261, 10.403, 20.48], [0.48, 5.172, 20.373], [7.375, 7.518, 22.516], [0.378, 6.265, 24.101], [0.373, 7.517, 22.516], [9.126, 7.56, 24.474], [5.608, 3.82, 20.799], [2.114, 7.702, 18.774], [5.628, 10.369, 24.523], [2.133, 2.465, 19.176], [0.435, 3.856, 18.876], [9.144, 4.36, 20.884], [9.115, 9.641, 20.842], [2.123, 7.559, 24.476], [9.794, 8.35, 16.893], [2.125, 8.929, 23.002], [7.378, 6.265, 24.1], [3.871, 7.517, 22.517], [4.006, 9.208, 14.22], [0.376, 1.016, 24.098], [0.376, 10.043, 22.71], [0.529, 10.289, 20.445], [5.549, 1.054, 20.649], [2.14, 1.078, 20.647], [2.013, 7.012, 16.89], [0.372, 2.267, 22.514], [4.055, 6.393, 18.497], [7.811, 6.949, 19.682], [9.105, 2.761, 18.64], [5.626, 2.446, 19.163], [9.126, 10.368, 24.524], [3.87, 2.267, 22.515], [7.29, 5.192, 20.486], [0.378, 4.794, 22.711], [2.127, 10.368, 24.525], [1.749, 2.027, 17.145], [5.624, 2.31, 24.469], [2.199, 6.347, 20.31], [3.863, 5.154, 20.245], [2.129, 5.117, 24.525], [3.877, 1.016, 24.099], [9.123, 2.31, 24.47], [3.876, 4.794, 22.71], [5.624, 7.56, 24.472], [9.126, 3.681, 22.998], [7.381, 4.035, 18.855], [7.377, 1.017, 24.097], [3.876, 10.043, 22.711], [0.053, 1.336, 19.205], [5.686, 9.061, 20.864], [5.626, 8.931, 23.0], [3.825, 10.384, 20.408], [7.372, 2.269, 22.513], [0.006, 6.59, 19.011], [8.857, 7.013, 17.89], [9.127, 5.119, 24.524], [0.958, 9.403, 18.694], [7.377, 4.796, 22.708], [5.507, 6.298, 20.603], [6.211, 10.31, 17.079], [6.601, 7.015, 17.536], [5.748, 8.146, 13.853], [7.915, 9.054, 13.419], [5.834, 2.614, 14.994], [0.797, 8.023, 15.229], [3.864, 1.114, 15.449], [0.164, 0.276, 17.004], [2.578, 2.32, 15.64], [4.697, 9.511, 16.685], [7.155, 9.656, 15.719], [8.556, 1.808, 12.213], [3.844, 3.718, 18.828], [3.88, 1.255, 18.867], [8.785, 4.246, 12.053], [2.142, 3.878, 20.822], [5.292, 1.46, 13.172], [3.845, 8.853, 19.068], [8.331, 5.763, 16.365], [3.73, 5.74, 16.189], [2.727, 4.989, 11.757]]}, "structure_after_r2SCAN": {"cell_angstrom": [10.5, 10.5, 30.0], "elements": "Si O O Si Si O O O O Si O O O Si O Si O Si O O O O Si O Si Si Si Si O O Si O O O Si Si Si Si O O O O Si O O O Si O O O O O O O O Si O O O O O O O O O Si O Si O Si O Si O O O Hf O O Hf O Hf Hf Hf O O Hf Hf O Hf O O O Hf O Hf O O O O O Hf Hf O O Hf O Hf O O O O O O Hf Hf O O Hf O O O O O Hf O Hf O O O Hf O Hf O O O Hf Hf O O Hf O O O O Ge O Ho O Ho Ho O Ho Ge O O Ho O O O O O O O Ho O", "tags": "011110101110101011011100011100110011010010000101001111111101111000100001212211212121211222211211112122212211112111122122121122222212211212112121111111111111111111111", "positions_angstrom": [[6.169, 8.598, 8.856], [2.719, 1.498, 12.061], [8.792, 1.021, 10.314], [8.692, 7.438, 12.739], [2.943, 6.316, 12.521], [3.147, 6.063, 7.097], [0.147, 5.706, 10.918], [7.966, 6.501, 6.353], [5.612, 7.773, 10.175], [8.345, 9.876, 14.533], [9.185, 1.238, 16.846], [3.481, 0.656, 8.516], [6.894, 3.62, 13.439], [1.668, 5.991, 7.787], [7.815, 0.841, 14.123], [1.436, 3.488, 6.488], [2.662, 6.232, 14.098], [3.561, 9.539, 15.25], [7.749, 8.847, 9.047], [3.607, 3.244, 15.426], [4.604, 3.255, 11.509], [10.13, 7.212, 13.301], [9.06, 3.06, 6.833], [9.16, 4.525, 7.478], [2.323, 1.757, 8.704], [10.288, 4.178, 11.202], [7.398, 4.814, 12.517], [0.987, 7.059, 10.546], [2.502, 4.258, 5.475], [5.231, 5.897, 5.697], [8.932, 7.938, 9.732], [2.019, 7.42, 11.746], [0.892, 1.212, 9.226], [1.892, 6.64, 9.267], [5.332, 6.291, 10.785], [1.258, 1.868, 12.715], [6.396, 6.218, 6.841], [4.362, 1.679, 11.874], [6.425, 4.864, 7.778], [9.197, 1.808, 7.867], [5.645, 6.123, 15.05], [5.918, 7.503, 7.696], [6.14, 3.351, 7.201], [2.119, 2.193, 7.152], [5.834, 2.175, 8.27], [2.851, 3.056, 9.604], [3.899, 4.96, 6.124], [4.999, 0.932, 10.557], [10.445, 3.09, 5.893], [4.702, 3.563, 6.452], [4.571, 6.668, 12.234], [0.728, 3.373, 12.242], [10.05, 3.277, 9.9], [1.383, 1.919, 14.34], [6.572, 5.339, 11.212], [3.582, 4.106, 10.608], [4.397, 5.326, 9.871], [-0.001, 0.943, 12.428], [7.493, 2.953, 6.318], [7.653, 6.263, 13.29], [8.352, 7.451, 11.16], [-0.014, 8.304, 10.166], [2.036, 9.239, 15.68], [9.209, 6.753, 8.685], [0.376, 6.528, 6.866], [5.028, 0.92, 8.935], [9.86, 9.641, 14.908], [9.854, 1.72, 9.349], [5.696, 10.062, 8.435], [9.309, 6.097, 7.236], [1.32, 4.409, 7.847], [6.727, 5.375, 16.088], [7.405, 9.191, 22.481], [5.929, 4.01, 16.297], [2.151, 1.456, 24.247], [5.655, 2.827, 22.772], [7.729, 0.855, 19.346], [6.104, 0.976, 17.009], [3.907, 5.411, 23.874], [2.148, 8.284, 20.694], [2.154, 2.826, 22.774], [5.626, 6.989, 18.971], [9.154, 8.077, 22.774], [6.703, 8.95, 18.389], [5.657, 4.266, 24.298], [7.294, 9.686, 20.302], [0.505, 4.453, 20.166], [7.403, 6.665, 22.29], [0.407, 5.412, 23.874], [0.402, 6.664, 22.29], [9.154, 6.707, 24.247], [5.656, 3.077, 20.62], [2.151, 7.034, 18.628], [5.656, 9.516, 24.297], [2.178, 1.729, 19.02], [0.485, 3.16, 18.679], [9.17, 3.593, 20.651], [9.142, 8.872, 20.615], [2.152, 6.706, 24.249], [9.804, 7.804, 16.729], [2.154, 8.076, 22.776], [7.406, 5.412, 23.874], [3.899, 6.664, 22.291], [3.976, 8.906, 13.845], [0.405, 0.163, 23.872], [0.404, 9.19, 22.484], [0.554, 9.558, 20.25], [5.58, 0.304, 20.48], [2.185, 0.305, 20.463], [1.995, 6.445, 16.735], [0.401, 1.414, 22.288], [4.093, 5.698, 18.286], [7.789, 6.227, 19.436], [9.135, 2.081, 18.511], [5.662, 1.722, 19.013], [9.154, 9.515, 24.298], [3.898, 1.414, 22.288], [7.315, 4.47, 20.29], [0.406, 3.941, 22.485], [2.155, 9.515, 24.298], [1.77, 1.381, 17.006], [5.652, 1.457, 24.243], [2.231, 5.584, 20.082], [3.895, 4.421, 20.051], [2.157, 4.264, 24.299], [3.905, 0.163, 23.872], [9.152, 1.457, 24.243], [3.905, 3.94, 22.484], [5.652, 6.707, 24.246], [9.155, 2.828, 22.772], [7.382, 3.318, 18.664], [7.405, 0.164, 23.87], [3.904, 9.19, 22.484], [0.08, 0.646, 19.069], [5.719, 8.296, 20.652], [5.654, 8.078, 22.773], [3.872, 9.637, 20.204], [7.4, 1.416, 22.287], [-0.001, 5.898, 18.833], [8.902, 6.409, 17.677], [9.156, 4.266, 24.298], [1.007, 8.742, 18.492], [7.406, 3.943, 22.482], [5.534, 5.551, 20.384], [6.173, 9.738, 16.906], [6.662, 6.54, 17.263], [5.813, 7.917, 13.962], [7.918, 8.811, 13.277], [5.915, 2.219, 14.933], [0.823, 7.504, 15.077], [3.852, 0.644, 15.331], [0.211, -0.336, 16.87], [2.599, 1.863, 15.552], [4.755, 8.892, 16.247], [7.197, 9.214, 15.556], [8.579, 1.761, 12.284], [3.896, 2.975, 18.672], [3.924, 0.512, 18.69], [8.806, 4.147, 11.955], [2.167, 3.123, 20.63], [5.217, 1.306, 13.139], [3.903, 8.17, 18.799], [8.361, 5.253, 16.09], [3.742, 5.288, 16.004], [2.692, 4.93, 11.694]]}, "notes_on_the_results": {"known_limit": "Where our DFT code holds a lanthanide's 4f shell in the core, it uses pslibrary's PAW files with an added f projector. That projector was set by agreement with VASP, so a repeat in VASP isn't wholly independent. "}, "run_times": ["melt and quench of 2 cells with the learned potential PET-MAD, 64 runs (165 atoms): 2,125 to 6,753 s each on 4 vCPUs (AMD EPYC, Intel Xeon).", "r²SCAN relaxation in our DFT code, 128 runs (165 atoms): 125 to 867 s each on 16 vCPUs (AMD EPYC, Intel Xeon).", "HSE06 single point in our DFT code, 4 runs (165 atoms): 452 to 1,089 s each on 16 vCPUs (AMD EPYC, Intel Xeon)."]}